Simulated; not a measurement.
{"formula": "SmAuSb2", "space_group": "P4/nmm", "property": "Mössbauer parameters", "of": {"nucleus": "197Au"}, "method": {"name": "r²SCAN+rVV10", "program": "our DFT code", "known_error": "Those of linear gold(I) were 11 to 38% too small, and those of square-planar gold(III) up to 1.9 mm/s off, most of all where the measured one is near zero."}, "notes": ["Spin–orbit coupling is left out, which can move the gradients at and beside Au and Sb. In our tests it moved some heavy elements' by next to nothing, and Bi's in Bi₂Se₃ by over half.", "The remaining notes are on the crystal's structure and ground state.", "Sm is calculated as trivalent, with its 4f electrons held in the core, so their moment and levels are left out. Its PAW file is pslibrary's, regenerated with an added f projector that was set by agreement with VASP.", "The ground state's values with spin–orbit coupling are our DFT code's without it, plus the changes that VASP finds in r²SCAN, since our DFT code can't add it with our PAW files that hold 4f electrons in the core."], "values": {"sites": {"Au": {"isomer_shift_mm_per_s": null, "quadrupole_splitting_mm_per_s": -0.13, "Vzz_1e21_V_per_m2": -1.27, "asymmetry": 0, "Vzz_axis": "along c"}}}, "structure": {"origin_choice": 2, "cell": {"a": 4.365, "c": 10.275}, "sites": [["Sm", "2c", 0.25, 0.25, 0.2568], ["Au", "2a", 0.75, 0.25, 0], ["Sb", "2b", 0.75, 0.25, 0.5], ["Sb", "2c", 0.25, 0.25, 0.8219]], "relaxed_in": "r²SCAN+rVV10", "starting_structure": "a calculated one from the Materials Project"}, "ground_state": {"method": "r²SCAN+rVV10", "program": "our DFT code", "energy_above_hull_meV_per_atom": 41, "magnetic_order_without_4f_moments": "none"}, "notes_on_the_results": {"notes": ["The parameters are for atoms at rest. Velocities are for the γ ray of 77.3 keV. The splitting has the sign of eQVzz, for the ground level's tabulated quadrupole moment Q of +547 mb (Stone, IAEA, INDC(NDS)-0833, 2021).", "At Au the isomer shift comes out as +0.36 mm/s.", "At Au, a coarser mesh of k-points changes the quadrupole splitting by 0.01 mm/s.", "By Löwdin's projections in our DFT code, Au's d orbitals hold 9.70 electrons, and dxy + dx²−y² − (dxz + dyz)/2 − dz² is +0.04, with z along the axis of Vzz. These counts move charge from anions to cations, so they compare only between sites with like neighbours, and to about 0.03 electron. A positive imbalance makes Vzz more positive, but uneven p orbitals, which aren't counted, often outweigh it.", "The isomer shift is against a source in Pt, from the density at the nucleus by a straight line that is fitted to the measured shifts of 12 sites. It misses those by nearly a fifth of their range, so the shift isn't given as a value. Any hyperfine field from the 4f moments of Sm is left out.", "The remaining notes are on the crystal's structure and ground state.", "Only estimates put some other structures of this formula higher, so one may still be lower. They rest on stored DFT results in VASP's r²SCAN, shifted by a fit to the scale of our DFT code's r²SCAN+rVV10. Only the shift depends on structures that a learned potential relaxed."]}, "run_times": {"this_property": ["Our DFT code, r²SCAN+rVV10 single point with electric field gradients (8 atoms, 2,028 k-points): 1.8 min on 4 vCPUs (Intel Xeon).", "Our DFT code, r²SCAN+rVV10 single point with electric field gradients on a coarser k-mesh as a check (8 atoms, 968 k-points): 42 s on 4 vCPUs (Intel Xeon).", "Our DFT code, r²SCAN+rVV10 single point (8 atoms, 432 k-points): 29 s on 4 vCPUs (AMD EPYC).", "Together these used 12 vCPU-minutes."]}}